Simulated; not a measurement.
{"formula": "Lu2Zn17", "space_group": "P6_3/mmc", "property": "Bader charges", "method": {"name": "r²SCAN, with Bader's analysis of the density", "program": "our DFT code", "known_error": "In our tests on over 100 crystals, our DFT code's and VASP's mean charges of an element differed by 0.01 e in the median, and by about 0.3 e at most, in perchlorates, where our DFT code's match a calculation with all the electrons."}, "notes": ["Sites are numbered by element in the order of the structure's list, and are given only where an element's atoms differ by 0.05 e or more.", "A Bader charge is not an oxidation state: in a salt it's usually smaller, and in an alloy it also counts how the atoms share the space.", "Our own script averages the atoms' charges, and gives any maximum of the density on a bond between two like atoms of a non-metal or metalloid to those atoms.", "Electrons between the atoms, as in an electride, count as an atom's unless the density has a maximum there."], "values": {"mean_charges_e": {"Lu": 1.6, "Zn": -0.19}, "charges_of_unlike_sites_e": {"Zn1": -0.13, "Zn2": -0.16, "Zn3": -0.2, "Zn4": -0.21}, "mean_basin_volumes_Å3": {"Lu": 16.0, "Zn": 15.1}}, "structure": {"cell": {"a": 8.798, "c": 8.592}, "sites": [["Lu", "2b", 0, 0, 0.25], ["Lu", "2c", "1/3", "2/3", 0.25], ["Zn", "4f", "1/3", "2/3", 0.6002], ["Zn", "6g", 0.5, 0, 0], ["Zn", "12j", 0.3657, 0.0368, 0.25], ["Zn", "12k", 0.162, 0.324, 0.0208]], "relaxed_in": "r²SCAN", "starting_structure": "a calculated one from the Materials Project"}, "ground_state": {"method": "r²SCAN", "program": "our DFT code", "energy_above_hull_meV_per_atom": 0, "magnetic_order": "none"}, "run_times": {"this_property": ["Our DFT code, r²SCAN single point with Bader charges (38 atoms, 6×6×6 k-mesh): 2.0 min on 16 vCPUs (Intel Xeon)."]}}